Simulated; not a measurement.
{"formula": "KNdGeS4", "space_group": "P2_1", "property": "surface energy and band edges", "of": {"face": "(1 0 -1)", "termination": "Nd, with S at 0.18 Å beneath it as cut"}, "method": {"name": "r²SCAN+rVV10 on a slab, with HSE06 for the band edges that are marked so", "program": "our DFT code", "known_error": "In our tests on ten faces, ionisation energies were on average 0.4 eV off in HSE06 and 0.8 in r²SCAN, and up to 1.1 and 1.7 too low (MgO), and seven faces' affinities 0.3 and 0.4 eV off on average, and up to 0.9 and 1.2; the surface energy is untested."}, "notes": ["The band edges are the crystal's own, and leave out the face's states in the gap.", "The cut breaks 6.6 Nd–S (2.92 to 2.95 Å) and 3.3 K–S (3.19 Å) bonds per nm², for the two new faces together.", "The band edges leave out the 4f levels of Nd, which may really lie in the gap and set the ionisation energy or the affinity.", "The slab is bare and stoichiometric. A learned potential (PET-OMat) chose its cut and starting positions, from which r²SCAN+rVV10 relaxed it, with its middle held. A reconstruction may have been missed.", "The remaining notes are on the crystal's structure and ground state.", "Nd is calculated as trivalent, with its 4f electrons held in the core, so their moment and levels are left out. Its PAW file is pslibrary's, regenerated with an added f projector that was set by agreement with VASP.", "The gap in r²SCAN+rVV10 is usually too narrow, but the 4f levels that are left out, above all Pr's and Tb's, can really lie inside a wide gap, and make the real one narrower still."], "values": {"surface_energy_J_per_m2": 0.5, "ionisation_energy_eV": 5.39, "electron_affinity_eV": 2.69, "ionisation_energy_hse06_eV": 5.72, "electron_affinity_hse06_eV": 2.4, "gap_at_face_eV": 2.35, "filled_surface_states_above_valence_top_eV": 0.34, "tensile_surface_stress_averaged_over_directions_N_per_m": -0.2, "outer_atoms_move_out_from_slab_middle_A": {"Nd": -0.42}}, "structure": {"cell": {"a": 6.591, "b": 6.696, "c": 8.566, "beta": 107.71}, "sites": [["K", "2a", 0.2331, 0, 0.4353], ["Nd", "2a", 0.2706, 0.0131, 0.9467], ["Ge", "2a", 0.2804, 0.4831, 0.1843], ["S", "2a", 0.0823, 0.4804, 0.3467], ["S", "2a", 0.0818, 0.4322, 0.9273], ["S", "2a", 0.4767, 0.7433, 0.7693], ["S", "2a", 0.4833, 0.7525, 0.2157]], "relaxed_in": "r²SCAN+rVV10", "starting_structure": "a calculated one from the Materials Project", "slab": {"atoms": 42, "thickness_A": 17.8, "surface_cell": {"a": 6.7, "b": 9.08, "gamma": 90.0}}}, "ground_state": {"method": "r²SCAN+rVV10", "program": "our DFT code", "energy_above_hull_meV_per_atom": 0, "magnetic_order_without_4f_moments": "none"}, "run_times": {"this_property": ["The learned potential PET-OMat, first guess at the structure, which DFT may not use (14 atoms): 7 s on 4 vCPUs (AMD EPYC).", "The learned potential PET-OMat, screening and relaxations of candidate slabs, 4 runs (at most 128 atoms): from 40 s (1 face) to 5.1 min (13 faces) on 16 vCPUs (AMD EPYC), summing to 8.6 min.", "Our DFT code, r²SCAN+rVV10 relaxation in a fixed cell, 6 runs (cell with vacuum): from 12 s (28 atoms, 9 k-points, 5 steps) to 55 s (112 atoms, 3 k-points, 5 steps) on 16 vCPUs, summing to 3.2 min.", "Our DFT code, r²SCAN+rVV10 single point, 10 runs: from 7 s (28 atoms, 20 k-points) to 88 s (84 atoms, 4 k-points, cell with vacuum) on 16 vCPUs, summing to 4.8 min.", "Our DFT code, r²SCAN+rVV10 single point, 6 runs: from 18 s (14 atoms, 36 k-points) to 33 s (14 atoms, 40 k-points) on 4 vCPUs (Intel Xeon), summing to 2.7 min.", "Our DFT code, r²SCAN+rVV10 single point with band energies, 3 runs (cell with vacuum): from 22 s (42 atoms, 9 k-points, bands at 14 k-points) to 1.7 min (112 atoms, 3 k-points, bands at 10 k-points) on 16 vCPUs, summing to 3.0 min.", "Our DFT code, r²SCAN+rVV10 single point with band energies (14 atoms, 24 k-points, bands at 1 k-point): 19 s on 4 vCPUs (Intel Xeon).", "Our DFT code, HSE06 single point with band energies (14 atoms, 24 k-points, bands at 4 k-points): 2.3 min on 16 vCPUs (AMD EPYC).", "Our DFT code, HSE06 single point, 2 runs (28 atoms, 4 k-points, cell with vacuum): 3.3 to 5.9 min each on 16 vCPUs (AMD EPYC).", "Our DFT code, HSE06 single point (70 atoms, 2 k-points, cell with vacuum): 73 min on 32 vCPUs (Intel Xeon).", "Together these used 47 vCPU-hours.", "These runs were for 5 cuts of its faces together."]}}